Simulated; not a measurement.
{"formula": "Y2CBr2", "space_group": "R-3m", "property": "one free layer's structure and bands, and the energy to peel it off the crystal", "method": {"name": "r²SCAN+rVV10, with HSE06 for the gap that is marked so", "program": "dft", "known_error": "In our tests its exfoliation energies lay within the wide scatter of measurements for three crystals and 35% under the one measurement for a fourth, the gaps of 11 monolayers were on average a fifth narrower than tunnelling spectra give on a substrate (which itself narrows them), and the ionisation energies of three dichalcogenides were within 0.15 eV of the usual values on a substrate, so that with the narrow gaps their affinities came out 0.4 to 0.6 eV too large, while wide-gap BN's ionisation energy was 1.5 eV too small. Those tests were all without HSE06."}, "notes": ["The layer's values leave out spin–orbit coupling.", "The shortest contact between the crystal's layers is Br–Br.", "The layer was relaxed with about 14 Å of vacuum between its images, keeping its symmetry, and wasn't tested for distortions or unstable vibrations. Its cell is converged to about 0.3% by its stress, with any steps made between relaxations in fixed cells.", "The space group and the ground state are the bulk crystal's, as are the sizes of the errors in the later notes, though their warnings about the method hold for the layer too.", "The remaining notes are on the crystal's structure and ground state.", "The gap in r²SCAN+rVV10 is typically 20 to 30% too narrow, by our tests."], "caution": "Some of these results are doubtful; see the notes after them.", "values": {"exfoliation_energy_meV_per_Å2": 15.0, "exfoliation_energy_meV_per_atom": 37, "layer_band_gap_eV": 1.18, "layer_gap_is_direct": null, "layer_least_direct_gap_eV": 1.22, "layer_least_direct_gap_at": "M", "layer_band_gap_hse06_eV": 1.61, "layer_ionisation_energy_eV": 5.88, "layer_electron_affinity_eV": 4.7, "layer_magnetic_order": "none", "layer_thickness_between_outermost_nuclei_Å": 6.51, "layer_strain_when_freed_percent": 0.0, "layer_spacing_in_the_crystal_Å": 9.7, "shortest_contact_between_layers_Å": 3.86}, "structure": {"free_layer": {"layer_group_in_its_standard_setting": "p-3m1", "cell": {"a": 3.75, "b": 3.75, "gamma": 120.0}, "columns": ["element", "x", "y", "height_Å"], "atoms": [["Y", 0.6667, 0.3333, -1.332], ["Y", 0.3333, 0.6667, 1.332], ["C", 0.0, 0.0, 0.0], ["Br", 0.3333, 0.6667, -3.253], ["Br", 0.6667, 0.3333, 3.253]], "relaxed_in": "r²SCAN+rVV10"}, "bulk_crystal": {"cell": {"a": 3.75, "c": 29.093}, "sites": [["Y", "6c", 0, 0, 0.3791], ["C", "3a", 0, 0, 0], ["Br", "6c", 0, 0, 0.2216]], "relaxed_in": "r²SCAN+rVV10", "starting_structure": "a calculated one from the Materials Cloud three-dimensional crystals database, as copied in the data set Massive Atomic Diversity"}}, "ground_state": {"method": "r²SCAN+rVV10", "program": "dft", "energy_above_hull_meV_per_atom": 0, "magnetic_order": "none"}, "notes_on_the_results": {"notes": ["The layer's gap comes out indirect, with its valence top at Γ and its conduction bottom at M, but by under 0.1 eV, too little for the method to settle.", "In HSE06, by the DFT code, at the same positions and without spin–orbit coupling, the layer's gap is 1.61 eV, direct or nearly so. The crystal's gap in HSE06 is 1.58 eV."]}, "run_times": {"this_property": ["r²SCAN+rVV10 single point, 6 runs (5 atoms): from 5 s to 7 s (both of those: 108 k-points) on 4 vCPUs (AMD EPYC), summing to 37 s.", "r²SCAN+rVV10 relaxation in a fixed cell (5 atoms, 36 k-points, cell with vacuum, 4 steps): 8 s on 4 vCPUs (AMD EPYC).", "r²SCAN+rVV10 single point with band energies, 3 runs (5 atoms, 36 k-points, cell with vacuum): from 9 s (bands at 42 k-points) to 13 s (bands at 49 k-points) on 4 vCPUs (AMD EPYC), summing to 31 s.", "HSE06 single point with band energies, 2 runs (5 atoms): 12 s (128 k-points, bands at 1 k-point) and 16 s (98 k-points, bands at 3 k-points, cell with vacuum) on 16 vCPUs (AMD EPYC).", "Together these used 13 vCPU-minutes."]}}